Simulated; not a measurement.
{"formula": "PdAg", "space_group": "C2/m", "property": "plasma frequency and Fermi velocity", "method": {"name": "r²SCAN", "program": "The DFT code and BoltzTraP2 26.3.1", "known_error": "In our tests on 28 metals, its plasma frequencies missed the measured ones by 13% in the median and were mostly too high, most of all in the magnets Fe and FeSn, at 1.7 and 2.6 times the measured."}, "notes": ["BoltzTraP2 interpolated the bands from 2130 irreducible k-points. The sums over the Fermi surface are at 300 K, without spin–orbit coupling. The plasma frequency is Drude's, unscreened. All electrons are taken to have one mean free path λ, which isn't calculated. Correlations that make electrons heavier are left out."], "values": {"plasma_frequency_eV": 5.49, "rms_fermi_velocity_1e5_m_per_s": 7.52, "resistivity_times_mean_free_path_1e-16_ohm_m2": 13.3, "lowest_plasma_frequency_eV": 4.78, "highest_plasma_frequency_eV": 6.0, "resistivity_times_mean_free_path_along_best_axis_1e-16_ohm_m2": 10.8, "resistivity_times_mean_free_path_along_worst_axis_1e-16_ohm_m2": 16.8}, "structure": {"cell": {"a": 9.372, "b": 2.842, "c": 4.886, "beta": 100.36}, "sites": [["Pd", "4i", 0.1273, 0, 0.3782], ["Ag", "4i", 0.377, 0, 0.1278]], "relaxed_in": "r²SCAN", "starting_structure": "a calculated one from the Alexandria database"}, "ground_state": {"method": "r²SCAN", "program": "dft", "energy_above_hull_meV_per_atom": 8, "magnetic_order": "none"}, "notes_on_the_results": {"notes": ["The plasma frequency is 6.00 eV along b, 5.61 at 14° from the normal to the ab plane and 4.78 at 14° from a, with a root mean square of 5.49. On their own k-mesh, these sums have 0.33 states per eV and atom at the Fermi level.", "The resistivity times λ is 10.8 × 10⁻¹⁶ Ω m² along b, 13.6 at 23° from [101] and 16.8 at 12° from [10−1], with a harmonic mean of 13.3.", "The remaining notes are on the crystal's structure and ground state.", "The crystal lies 8 meV per atom above another structure of this formula, one from the Materials Project in space group R-3m."]}, "run_times": {"this_property": ["r²SCAN single point with band energies, 3 runs (4 atoms, 756 k-points): from 15 s to 20 s (both of those: bands at 320 k-points) on 4 vCPUs (Intel Xeon), summing to 54 s.", "r²SCAN single point with band energies, 3 runs (4 atoms, 756 k-points): from 6 s (bands at 1,065 k-points) to 15 s (bands at 900 k-points) on 16 vCPUs, summing to 32 s.", "BoltzTraP2, band interpolation and Boltzmann transport, 3 runs (4 atoms, 6 bands): from 10 s (282 irreducible k-points) to 25 s (2,130 irreducible k-points) on 4 vCPUs (AMD EPYC), summing to 49 s.", "Together these used 15 vCPU-minutes."]}}